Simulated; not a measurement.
{"formula": "BeAlSiO4(OH)", "space_group": "P2_1/c", "property": "band gap under pressure", "method": {"name": "r²SCAN, from cells of slightly less and more volume with the shape and atoms relaxed, at 0 K", "program": "dft", "known_error": "In our tests of r²SCAN on nine mostly stiff crystals without moments, the gap's dE/d ln V was on average 1.0 eV from the measured one and its dE/dP 7 meV per GPa, though a soft crystal's error per GPa can be many times that."}, "notes": ["The remaining notes are on the crystal's structure and ground state.", "The gap in r²SCAN is typically 20 to 30% too narrow, by our tests."], "values": {"gap_slope_with_pressure_meV_per_GPa": 46.2, "gap_slope_with_log_volume_eV": -7.22, "least_direct_gap_slope_with_log_volume_eV": -7.28, "hydrostatic_bulk_modulus_GPa": 156}, "measured": ["Measured: bulk modulus 159 GPa (euclase, single crystal, isothermal, pressure derivative assumed 4, static compression)."], "structure": {"cell": {"a": 4.632, "b": 14.328, "c": 4.778, "beta": 100.26}, "sites": [["Be", "4e", 0.043, 0.1989, 0.3262], ["Al", "4e", 0.4574, 0.555, 0.2486], ["H", "4e", 0.512, 0.2043, 0.4783], ["Si", "4e", 0.0362, 0.6004, 0.6771], ["O", "4e", 0.0261, 0.7002, 0.8434], ["O", "4e", 0.1517, 0.6229, 0.3789], ["O", "4e", 0.2631, 0.5324, 0.8815], ["O", "4e", 0.2891, 0.0532, 0.8991], ["O", "4e", 0.3789, 0.168, 0.3418]], "relaxed_in": "r²SCAN", "starting_structure": "a measured one from the Crystallography Open Database"}, "ground_state": {"method": "r²SCAN", "program": "dft", "energy_above_hull_meV_per_atom": 0, "band_gap_eV": 6.35, "magnetic_order": "none"}, "notes_on_the_results": {"notes": ["With 2% less and more volume (steps of 0.02 in ln V), and the shape and atoms relaxed, the pressure changes by +3.22 and −3.03 GPa, which is a bulk modulus of 156 GPa. Each 1% of volume changes a by 0.32%, b by 0.41% and c by 0.29%, and the angles too.", "The r²SCAN gap changes by +146 meV when squeezed and by −142 meV when stretched, so dE/d ln V is −7.22 eV and dE/dP is 46.2 meV per GPa.", "The least direct gap changes by +147 meV when squeezed and by −144 meV when stretched, so its dE/d ln V is −7.28 eV and its dE/dP is 46.6 meV per GPa."]}, "run_times": {"this_property": ["r²SCAN relaxation in a fixed cell, 7 runs (36 atoms, 120 k-points): from 25 s (4 steps) to 40 s (6 steps) on 16 vCPUs (AMD EPYC), summing to 3.8 min.", "r²SCAN single point with band energies, 3 runs (36 atoms, 30 k-points, bands at 42 k-points): 8 to 15 s each on 16 vCPUs (AMD EPYC), summing to 34 s.", "Together these used 69 vCPU-minutes."]}}